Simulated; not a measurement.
{"formula": "Mg2MnTaN4", "space_group": "P2/m", "property": "orbital make-up of the electronic states", "method": {"name": "r²SCAN, with Löwdin's projections of the states", "program": "our DFT code", "known_error": "In our tests on 61 crystals, our DFT code and VASP agreed within 0.05 eV on a centre and 1 point on a share nine times in ten, but another choice of orbitals often changes a share by 10 to 60% of itself, and typically moves a centre by 0.1 eV, or by 0.3 for an early metal's d and 0.7 for a metal's p."}, "notes": ["Our DFT code projects the states on free atoms' orbitals, made orthogonal by Löwdin's method, and our own script averages over energy, so counts and shares are approximate.", "A shell's centre is the mean energy of the middle 80% of its filled states, over all its element's atoms, and its marks are the means around their 10% and 90% points. Its count includes its share of the bonds, so a formally empty shell has one too.", "What a shell has below the lowest energy that is counted, as in the 2s bands of N, O and F, is left out, so its count can be short.", "Energies are from the Fermi level, and states are counted down to −12 eV. A shell may have gaps between its marks, so its centre is a mean and needn't be a level. Weight in a distant band can pull a mark far out, and the centre too.", "Densities of states are of both spins, and are converged to about 5%, except beside narrow peaks and in dips. Those at the Fermi level are averaged over about 0.1 eV, so beside a steep edge they take in its tail.", "The rest of the states lies in shells that aren't named, such as most elements' outer s, or in no orbital, as between the atoms. Most metals' empty p shells aren't projected on, so their neighbours' counts and shares take in part of that weight.", "These states are calculated without spin–orbit coupling, which would split Ta 5d.", "The remaining notes are on the crystal's structure and ground state.", "r²SCAN can give a metal moments that are too large, or that the real one lacks, and can choose the wrong order."], "caution": "The crystal's structure or ground state is in some doubt; see the notes after the results.", "structure": {"cell": {"a": 5.205, "b": 3.095, "c": 5.287, "beta": 107.7}, "sites": [["Mg", "1a", 0, 0, 0], ["Mg", "1e", 0.5, 0.5, 0], ["Mn", "1f", 0, 0.5, 0.5], ["Ta", "1g", 0.5, 0, 0.5], ["N", "2m", 0.2537, 0, 0.7401], ["N", "2n", 0.2539, 0.5, 0.273]], "relaxed_in": "r²SCAN", "starting_structure": "a calculated one from the Alexandria database"}, "values": {"filled_shells": {"Mn 3d": {"electrons_per_atom": 5.1, "centre_eV": -3.94, "lower_mark_eV": -6.2, "upper_mark_eV": -1.5}, "Ta 5d": {"electrons_per_atom": 2.7, "centre_eV": -5.48, "lower_mark_eV": -7.3, "upper_mark_eV": -2.5}, "N 2p": {"electrons_per_atom": 4.5, "centre_eV": -4.4, "lower_mark_eV": -6.8, "upper_mark_eV": -2.2}}, "states_at_the_fermi_level_per_eV_per_atom": 0.16, "mean_states_per_eV_per_atom_in_ranges_from_the_fermi_level": {"−1.5 to 0 eV": 0.084, "−0.3 to 0 eV": 0.16, "0 to 0.3 eV": 0.16, "0 to 1.5 eV": 0.28}, "shares_at_the_fermi_level_percent": {"Mn 3d": 35, "N 2p": 34, "Ta 5d": 22, "the rest": 9}, "states_at_the_fermi_level_per_eV_per_atom_of_its_element": {"Mn 3d": 0.46, "Ta 5d": 0.29, "N 2p": 0.11}}, "ground_state": {"method": "r²SCAN", "program": "our DFT code", "energy_above_hull_meV_per_atom": 64, "magnetic_order": "ferromagnetic"}, "notes_on_the_results": {"notes": ["Within 1.5 eV of the Fermi level the density of states, per eV and atom and averaged over about 0.1 eV, is highest (0.38) at +0.80 eV. Unaveraged, it is under 0.002, as in a gap or a very light band, from about −1.42 to −0.87 eV.", "The remaining notes are on the crystal's structure and ground state.", "Without a U, r²SCAN may turn an insulating nitride with moments into a metal: in our tests HSE06 opened a gap of over 0.3 eV in 12 of 40 such metals."]}, "run_times": {"this_property": ["Our DFT code, r²SCAN single point with density of states (8 atoms, 539 k-points, 3,549-point k-mesh for the density of states, spin-polarised): 42 s on 16 vCPUs (AMD EPYC)."]}}